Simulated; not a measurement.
{"series": "the step X–H + H₂O → X–OH + H₂ (X is the site's own atom), at the dangling bonds in a stack of SiO₂ on Si(001) (model 2)", "what_changes": "the site", "about": "These values are gathered from the members' own records, and the series may have further members that aren't given here. A pair of members is compared in the methods that have both. The methods disagree on it if two put it in opposite orders, each by more than any stated margin, and it's otherwise too close to tell if one is within that margin. Signs are counted likewise. A percentage is null where the mean size is within the margin. Agreement between methods doesn't show that they're right.", "quantities": [{"quantity": "the barrier from the start, in eV", "methods_and_checks": ["Plane-wave PAW DFT, with waves that fade out about a cutoff of 510 eV and end at 561, the one k-point (¼, ¼, ¼) and 0.01 eV of Gaussian smearing. A learned potential proposed each route, and r²SCAN and HSE06 each relaxed its ends and its elastic band, unless a member's note says otherwise. The other hybrids are single points on HSE06's path, and the other functionals on r²SCAN's. Each member has its own lowest route, so the partner atoms can differ, as well as what the series changes. A route has a start and an end. Each is this route's own local minimum, with the reactants or the products side by side, and their lowest form can lie well under it. Against 10 measured activation energies of H₂'s reaction with dangling bonds and of the H's loss, with zero-point terms, HSE06 was 0.35 eV off on average (16% of their size). That missed our marks, but beat predicting no change between like cases. The others' mean misses were: HISS 0.36 eV (17%), r²SCAN 0.39 eV (18%). At the Si and Ge of a channel, its barriers counted from H₂ in the gas were on average 0.33 eV too low (21%), and its energies to free an H atom 0.48 eV too high (18%). Some of the measured barriers count from H₂ dissolved in the oxide, which could move that first error by 0.1 eV (6%) either way. Those are all in Si, SiGe, SiC or SiO₂, and no other material's, passivant's or step's energy was checked."], "members": [{"member": "a dangling bond on Si, backed by three O, at H141, 2.6 Å into the amorphous SiO₂ from interface 1, Si(001) under SiO₂", "note": "In r²SCAN another route's end, with the products placed otherwise, lies 0.08 eV under this one's, so the barrier from there is that much higher.", "HISS": 1.94, "r²SCAN+rVV10": 1.78, "RPBE": 2.16}, {"member": "a dangling bond on Si, backed by three Si (a centre of the Pb family), at H136, 1.2 Å into the Si from interface 2, Si(001) under SiO₂"}, {"member": "a dangling bond on Si, backed by two O and one Si, at H134, 0.9 Å into the amorphous SiO₂ from interface 1, Si(001) under SiO₂", "note": "In r²SCAN another route's end, with the products placed otherwise, lies 0.94 eV under this one's, so the barrier from there is that much higher.", "HSE06": 1.57, "HISS": 1.69, "r²SCAN": 1.47, "r²SCAN+rVV10": 1.45, "RPBE": 1.57}]}, {"quantity": "the reverse barrier, in eV", "methods_and_checks": ["Plane-wave PAW DFT, with waves that fade out about a cutoff of 510 eV and end at 561, the one k-point (¼, ¼, ¼) and 0.01 eV of Gaussian smearing. A learned potential proposed each route, and r²SCAN and HSE06 each relaxed its ends and its elastic band, unless a member's note says otherwise. The other hybrids are single points on HSE06's path, and the other functionals on r²SCAN's. Each member has its own lowest route, so the partner atoms can differ, as well as what the series changes. A route has a start and an end. Each is this route's own local minimum, with the reactants or the products side by side, and their lowest form can lie well under it. Against 10 measured activation energies of H₂'s reaction with dangling bonds and of the H's loss, with zero-point terms, HSE06 was 0.35 eV off on average (16% of their size). That missed our marks, but beat predicting no change between like cases. The others' mean misses were: HISS 0.36 eV (17%), r²SCAN 0.39 eV (18%). At the Si and Ge of a channel, its barriers counted from H₂ in the gas were on average 0.33 eV too low (21%), and its energies to free an H atom 0.48 eV too high (18%). Some of the measured barriers count from H₂ dissolved in the oxide, which could move that first error by 0.1 eV (6%) either way. Those are all in Si, SiGe, SiC or SiO₂, and no other material's, passivant's or step's energy was checked."], "members": [{"member": "a dangling bond on Si, backed by three O, at H141, 2.6 Å into the amorphous SiO₂ from interface 1, Si(001) under SiO₂", "note": "In r²SCAN another route's end, with the products placed otherwise, lies 0.08 eV under this one's, so the barrier from there is that much higher.", "HSE06": 2.55, "HISS": 2.71, "r²SCAN": 2.59, "r²SCAN+rVV10": 2.58, "RPBE": 2.55}, {"member": "a dangling bond on Si, backed by three Si (a centre of the Pb family), at H136, 1.2 Å into the Si from interface 2, Si(001) under SiO₂", "HSE06": 2.11, "HISS": 2.29, "r²SCAN": 2.14, "r²SCAN+rVV10": 2.12, "RPBE": 2.03}, {"member": "a dangling bond on Si, backed by two O and one Si, at H134, 0.9 Å into the amorphous SiO₂ from interface 1, Si(001) under SiO₂", "note": "In r²SCAN another route's end, with the products placed otherwise, lies 0.94 eV under this one's, so the barrier from there is that much higher.", "HSE06": 1.41, "HISS": 1.59, "r²SCAN": 1.42, "r²SCAN+rVV10": 1.42, "RPBE": 1.23}], "agreement": {"margin": 0.05, "all methods": {"on_each_member's_sign": {"agree": 3, "disagree": 0}, "on_each_pair's_order": {"agree": 3, "disagree": 0}}, "HISS against HSE06": {"on_each_member's_sign": {"agree": 3, "disagree": 0}, "on_each_pair's_order": {"agree": 3, "disagree": 0}, "mean_difference": 0.173, "mean_absolute_difference_as_percent_of_the_mean_size": 8.6}, "r²SCAN against HSE06": {"on_each_member's_sign": {"agree": 3, "disagree": 0}, "on_each_pair's_order": {"agree": 3, "disagree": 0}, "mean_difference": 0.0267, "mean_absolute_difference_as_percent_of_the_mean_size": 1.3, "mean_absolute_difference_in_changes_between_members_as_percent_of_their_mean_size": 2.6}, "r²SCAN+rVV10 against HSE06": {"on_each_member's_sign": {"agree": 3, "disagree": 0}, "on_each_pair's_order": {"agree": 3, "disagree": 0}, "mean_difference": 0.0167, "mean_absolute_difference_as_percent_of_the_mean_size": 0.8}, "RPBE against HSE06": {"on_each_member's_sign": {"agree": 3, "disagree": 0}, "on_each_pair's_order": {"agree": 3, "disagree": 0}, "mean_difference": -0.0867, "mean_absolute_difference_as_percent_of_the_mean_size": 4.3, "mean_absolute_difference_in_changes_between_members_as_percent_of_their_mean_size": 15.8}}}, {"quantity": "the reaction energy, in eV", "methods_and_checks": ["Plane-wave PAW DFT, with waves that fade out about a cutoff of 510 eV and end at 561, the one k-point (¼, ¼, ¼) and 0.01 eV of Gaussian smearing. A learned potential proposed each route, and r²SCAN and HSE06 each relaxed its ends and its elastic band, unless a member's note says otherwise. The other hybrids are single points on HSE06's path, and the other functionals on r²SCAN's. Each member has its own lowest route, so the partner atoms can differ, as well as what the series changes. A route has a start and an end. Each is this route's own local minimum, with the reactants or the products side by side, and their lowest form can lie well under it. Against 10 measured activation energies of H₂'s reaction with dangling bonds and of the H's loss, with zero-point terms, HSE06 was 0.35 eV off on average (16% of their size). That missed our marks, but beat predicting no change between like cases. The others' mean misses were: HISS 0.36 eV (17%), r²SCAN 0.39 eV (18%). At the Si and Ge of a channel, its barriers counted from H₂ in the gas were on average 0.33 eV too low (21%), and its energies to free an H atom 0.48 eV too high (18%). Some of the measured barriers count from H₂ dissolved in the oxide, which could move that first error by 0.1 eV (6%) either way. Those are all in Si, SiGe, SiC or SiO₂, and no other material's, passivant's or step's energy was checked."], "members": [{"member": "a dangling bond on Si, backed by three O, at H141, 2.6 Å into the amorphous SiO₂ from interface 1, Si(001) under SiO₂", "note": "In r²SCAN another route's end, with the products placed otherwise, lies 0.08 eV under this one's, so the barrier from there is that much higher.", "HSE06": -0.67, "HISS": -0.77, "r²SCAN": -0.78, "r²SCAN+rVV10": -0.79, "RPBE": -0.39}, {"member": "a dangling bond on Si, backed by three Si (a centre of the Pb family), at H136, 1.2 Å into the Si from interface 2, Si(001) under SiO₂", "HSE06": -0.22, "HISS": -0.24, "r²SCAN": -0.33, "r²SCAN+rVV10": -0.33, "RPBE": -0.3}, {"member": "a dangling bond on Si, backed by two O and one Si, at H134, 0.9 Å into the amorphous SiO₂ from interface 1, Si(001) under SiO₂", "note": "In r²SCAN another route's end, with the products placed otherwise, lies 0.94 eV under this one's, so the barrier from there is that much higher.", "HSE06": 0.16, "HISS": 0.1, "r²SCAN": 0.05, "r²SCAN+rVV10": 0.03, "RPBE": 0.34}], "agreement": {"margin": 0.05, "all methods": {"on_each_member's_sign": {"agree": 2, "disagree": 0, "too_close_to_tell": 1}, "on_each_pair's_order": {"agree": 3, "disagree": 0}}, "HISS against HSE06": {"on_each_member's_sign": {"agree": 3, "disagree": 0}, "on_each_pair's_order": {"agree": 3, "disagree": 0}, "mean_difference": -0.06, "mean_absolute_difference_as_percent_of_the_mean_size": 17.1, "mean_absolute_difference_in_changes_between_members_as_percent_of_their_mean_size": 9.6}, "r²SCAN against HSE06": {"on_each_member's_sign": {"agree": 2, "disagree": 0, "too_close_to_tell": 1}, "on_each_pair's_order": {"agree": 3, "disagree": 0}, "mean_difference": -0.11, "mean_absolute_difference_as_percent_of_the_mean_size": 31.4, "mean_absolute_difference_in_changes_between_members_as_percent_of_their_mean_size": 0.0}, "r²SCAN+rVV10 against HSE06": {"on_each_member's_sign": {"agree": 2, "disagree": 0, "too_close_to_tell": 1}, "on_each_pair's_order": {"agree": 3, "disagree": 0}, "mean_difference": -0.12, "mean_absolute_difference_as_percent_of_the_mean_size": 34.3, "mean_absolute_difference_in_changes_between_members_as_percent_of_their_mean_size": 2.4}, "RPBE against HSE06": {"on_each_member's_sign": {"agree": 3, "disagree": 0}, "on_each_pair's_order": {"agree": 3, "disagree": 0}, "mean_difference": 0.127, "mean_absolute_difference_as_percent_of_the_mean_size": 51.4, "mean_absolute_difference_in_changes_between_members_as_percent_of_their_mean_size": 43.4}}}, {"quantity": "the top's height over the separated reactants, with the site neutral, any molecule in the gas and any carrier at the band edge of Si, in eV", "methods_and_checks": ["Plane-wave PAW DFT, with waves that fade out about a cutoff of 510 eV and end at 561, the one k-point (¼, ¼, ¼) and 0.01 eV of Gaussian smearing. A learned potential proposed each route, and r²SCAN and HSE06 each relaxed its ends and its elastic band, unless a member's note says otherwise. The other hybrids are single points on HSE06's path, and the other functionals on r²SCAN's. Each member has its own lowest route, so the partner atoms can differ, as well as what the series changes. A route has a start and an end. Each is this route's own local minimum, with the reactants or the products side by side, and their lowest form can lie well under it. Against 10 measured activation energies of H₂'s reaction with dangling bonds and of the H's loss, with zero-point terms, HSE06 was 0.35 eV off on average (16% of their size). That missed our marks, but beat predicting no change between like cases. The others' mean misses were: HISS 0.36 eV (17%), r²SCAN 0.39 eV (18%). At the Si and Ge of a channel, its barriers counted from H₂ in the gas were on average 0.33 eV too low (21%), and its energies to free an H atom 0.48 eV too high (18%). Some of the measured barriers count from H₂ dissolved in the oxide, which could move that first error by 0.1 eV (6%) either way. Those are all in Si, SiGe, SiC or SiO₂, and no other material's, passivant's or step's energy was checked."], "members": [{"member": "a dangling bond on Si, backed by three O, at H141, 2.6 Å into the amorphous SiO₂ from interface 1, Si(001) under SiO₂", "note": "In r²SCAN another route's end, with the products placed otherwise, lies 0.08 eV under this one's, so the barrier from there is that much higher.", "HSE06": 1.77, "r²SCAN": 1.52, "r²SCAN+rVV10": 1.32, "RPBE": 2.24}, {"member": "a dangling bond on Si, backed by three Si (a centre of the Pb family), at H136, 1.2 Å into the Si from interface 2, Si(001) under SiO₂", "HSE06": 2.44, "HISS": 2.52, "r²SCAN": 2.16, "r²SCAN+rVV10": 1.93, "RPBE": 2.79}, {"member": "a dangling bond on Si, backed by two O and one Si, at H134, 0.9 Å into the amorphous SiO₂ from interface 1, Si(001) under SiO₂", "note": "In r²SCAN another route's end, with the products placed otherwise, lies 0.94 eV under this one's, so the barrier from there is that much higher.", "HSE06": 1.46, "HISS": 1.56, "r²SCAN": 1.21, "r²SCAN+rVV10": 1.01, "RPBE": 1.7}]}]}